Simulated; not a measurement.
{"material": "amorphous Hf₅₇Ta₃₇Zr₆ oxide", "nominal_atomic_percent": {"Hf": 17.9, "O": 68.6, "Ta": 11.62, "Zr": 1.88}, "how_its_cells_were_made": "The learned potential PET-MAD-S 1.6 cooled 6 melts of about 102 atoms (starting temperature 4400 to 4500 K) at 97 to 99 K/ps, with its pressure corrected to DFT's, to 45% of their starting temperature, and then to 300 K in a few ps. VASP, in r²SCAN+rVV10 without spin, then relaxed each glass's atoms and volume at 0 K. Springs kept the hot anions from pairing. So fast a quench leaves more disorder than a real glass has, and the composition may really crystallise or unmix.", "cell": "Number 6 of 6. One cell's values scatter about the glass's.", "atoms_in_the_cell": {"Hf": 18, "O": 70, "Ta": 12, "Zr": 2}, "structure": {"method": "A learned potential's quench, last relaxed in r²SCAN+rVV10 by our DFT code.", "cubic_cell_side_angstrom": 10.92, "positions_angstrom": {"Hf": [[0.21, 1.59, 8.33], [6.92, 6.1, 5.39], [7.06, 5.79, 2.29], [4.44, 9.59, 5.03], [10.8, 4.5, 10.19], [4.07, 4.95, 4.08], [10.23, 10.22, 2.51], [2.75, 6.54, 8.69], [10.06, 1.94, 4.84], [8.32, 0.01, 9.91], [8.55, 7.84, 0.29], [2.67, 9.6, 0.78], [0.81, 6.98, 1.07], [4.51, 3.52, 6.99], [7.78, 9.7, 4.74], [6.11, 0.81, 7.44], [2.62, 1.38, 5.23], [0.2, 9.33, 9.09]], "O": [[3.19, 0.73, 0.79], [4.59, 0.46, 8.9], [8.18, 10.1, 2.74], [5.98, 9.59, 3.73], [8.19, 6.0, 3.92], [10.31, 0.3, 9.69], [6.5, 2.84, 7.05], [4.81, 3.28, 3.14], [3.62, 9.3, 9.97], [1.98, 0.23, 8.8], [5.74, 0.74, 1.85], [4.43, 7.76, 7.94], [1.17, 5.33, 8.96], [0.57, 9.32, 3.75], [10.19, 6.36, 10.88], [9.58, 2.22, 6.81], [1.57, 2.65, 7.14], [10.43, 7.69, 8.08], [4.36, 1.57, 6.46], [8.47, 2.48, 3.79], [10.43, 1.42, 2.68], [7.02, 0.18, 5.8], [0.88, 10.83, 1.28], [3.28, 5.65, 2.36], [1.25, 2.39, 10.12], [0.77, 0.65, 5.17], [10.27, 3.28, 1.03], [9.55, 10.79, 4.63], [1.4, 4.79, 0.72], [6.56, 7.39, 9.49], [7.65, 6.99, 7.24], [10.9, 5.47, 6.32], [5.4, 5.35, 0.94], [7.8, 5.93, 0.3], [2.29, 2.04, 2.97], [2.13, 8.24, 2.17], [6.96, 4.22, 9.15], [1.96, 8.45, 8.2], [6.32, 8.18, 5.72], [7.07, 9.92, 8.37], [9.27, 8.58, 5.7], [4.35, 5.53, 9.65], [3.93, 0.44, 3.9], [0.58, 3.32, 4.78], [10.0, 8.45, 1.53], [7.25, 9.66, 0.16], [4.18, 3.13, 8.88], [2.62, 6.75, 10.8], [7.52, 3.86, 1.72], [3.01, 5.1, 7.23], [0.47, 6.49, 2.99], [5.31, 5.01, 5.85], [3.51, 8.03, 4.45], [5.66, 6.1, 3.68], [2.25, 5.72, 4.78], [3.59, 3.1, 0.69], [8.21, 4.71, 6.45], [9.21, 9.02, 9.74], [1.06, 8.71, 10.74], [0.99, 8.02, 5.72], [9.3, 5.18, 8.69], [8.38, 1.11, 0.7], [3.2, 3.43, 5.28], [4.55, 9.2, 1.49], [5.04, 9.86, 7.01], [7.67, 1.49, 8.68], [10.83, 10.52, 7.35], [7.11, 7.81, 1.83], [9.83, 2.95, 9.14], [2.8, 10.36, 6.16]], "Ta": [[4.19, 1.72, 2.32], [1.67, 7.53, 3.98], [8.74, 2.51, 1.89], [3.38, 9.83, 8.2], [6.25, 5.62, 10.12], [9.52, 6.36, 7.29], [3.38, 5.09, 0.62], [6.27, 9.71, 1.82], [10.9, 9.64, 5.66], [6.26, 8.33, 7.76], [8.25, 3.37, 7.87], [1.49, 4.39, 6.07]], "Zr": [[3.27, 1.75, 9.83], [1.06, 1.93, 1.37]]}}, "density": {"method": "The volume that VASP's r²SCAN+rVV10 gave after the learned potential's quench.", "known_error": "It was 4% from the measured density (root mean square) in 45 oxide glasses and dense films.", "g_per_cm3": 8.53}, "thermal_conductivity": {"method": "Calculated by the harmonic theory of Allen and Feldman, in r²SCAN+rVV10 without spin, by our plane-wave PAW DFT code. That relaxed the cell's atoms again at its volume, to 0.003 eV/Å, and found its force constants by perturbation theory, at 500 eV and Γ. They were interpolated to 4×4×4 wavevectors, with the long-ranged forces of the Born charges. A mode's diffusivity sums its couplings to the others by the heat flux, and we gave that sum's delta function a Gaussian's standard deviation of 1.1 meV, which is four spacings of the lower half of the modes. The modes have Bose–Einstein statistics, and the structure is frozen at every temperature. Anharmonicity, the long free paths of sound waves, any electrons' heat and a film's interfaces are left out.", "known_error": "It usually reads low, and it failed its check on films. For about 55 bulk oxide glasses at room temperature, it gave a median 0.8 of the measured value, and 0.65 to 1.1 for eight in ten. About a quarter of those were measured as diffusivities, which we multiplied by our own heat capacities. For 19 oxide and nitride films the median was 0.8 too, but that range was 0.5 to 1.6, and it predicted the changes between one laboratory's films no better than assuming none. In–Zn and In–Ga–Zn oxides read 0.45 to 0.75, and no oxide of Hf or Zr could be checked. Other temperatures are nearly unchecked, and the cold values can be much lower still, as Si₃N₄'s was at 100 K.", "at_300_k_w_per_m_k": 0.788, "along_x_y_and_z_at_300_k_w_per_m_k": [0.79, 0.776, 0.798], "by_temperature_w_per_m_k": {"100 K": 0.389, "150 K": 0.532, "200 K": 0.643, "250 K": 0.726, "300 K": 0.788, "400 K": 0.867, "500 K": 0.913, "600 K": 0.941}}, "dielectric_response": {"method": "Perturbation theory in r²SCAN+rVV10 by our DFT code, on a shifted 2×2×2 mesh, with the ions' part from the harmonic modes at Γ. One soft mode can dominate that part in a cell.", "known_error": "These weren't themselves checked against measurements. In 356 oxide cells both constants were a median 2% above those of a method in VASP, whose static constant erred by about 25% against measured oxides. That one was 1.6 to 1.8 times too high for five of nine films with much La or Zr, and only 0.4 to 0.6 of the four highest measured constants, those of Nb₂O₅, SrTa₂O₆, LaLuO₃ and a bismuth borate.", "electronic_dielectric_constant": 4.41, "static_dielectric_constant": 19.5, "mean_born_charges_e": {"Hf": 5.1, "O": -2.48, "Ta": 6.03, "Zr": 4.73}}, "run_times": ["r²SCAN+rVV10 relaxation, perturbation theory with a field and Allen–Feldman sums in our DFT code (102 atoms): 779 s on 16 vCPUs (AMD EPYC)."]}